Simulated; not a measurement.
{"conductor": "MoP (WC type)", "boundary": "(21-32) twin boundary", "disorientation_deg": 76, "series": ["The resistance of grain boundaries in MoP (WC type): twins by 180° about the boundary's normal", "The resistance of the (21-32) twin boundary in WC type conductors"], "method": "Landauer transmission at zero bias between two semi-infinite perfect crystals, from plane-wave PAW DFT in our DFT code, in r²SCAN, PBEsol and LAK (the meta-GGA of Lebeda, Aschebrock and Kümmel), all on one structure. The junction's potential comes from a slab of 108 atoms, with about 15 Å or more of each crystal, k-points that span 57 Å or more, Fermi–Dirac occupations at 300 K and no search for lower electronic states. Each crystal's potential comes from a bulk run of its own. The plane waves fade out smoothly around 450 eV in r²SCAN, 300 eV in PBEsol and 570 eV in LAK. The conductance per area, G, is averaged over the electrons' energies at 300 K, with the atoms at rest, and is summed over 515 inequivalent k-points in r²SCAN, which the program refined. With G₁ and G₂ the perfect crystals' ballistic conductances, the specific resistance is 1/G − (1/G₁ + 1/G₂)/2, a formula that takes the arriving electrons' directions to be randomised. 1 fΩ m² is 10⁻¹⁵ Ω m². In r²SCAN, PBEsol and LAK we left out the program's second self-consistent run, at 300 K and on refined k-points.", "structure_found_by": "The clean boundary is flat, ordered and at 0 K. 2,141 trials on interatomic potentials, ranked by the learned potential PET-MAD, proposed its forms, at the crystal's own composition. r²SCAN relaxed the best in a periodic bicrystal, whose boundaries are about 12 Å apart, and this is the lowest that ended soundly, or the simplest that ties with it. It was then set between two perfect crystals at r²SCAN's lattice, which were held at the offset of that bicrystal's grains, and r²SCAN relaxed the 18 Å between them again, in a slab with about 7 Å or more of each.", "tests": "On 15 ordered grain boundaries in 11 conductors, 25 Å of each crystal in the slab changed the resistance by at most 0.5%. Relaxing a region about 10 Å thicker around each of those boundaries changed its resistance by at most 2%. As a second code, SIESTA with TBtrans repeated 200 of our smaller ordered boundaries in PBEsol, on the same structures and by the same formula. Of those, 95 had a guest, and 183 were drawn at random. It gave no result on 2 more. Our DFT code's whole resistance differed from SIESTA's by a median 1.3%, and by at most 20%.", "lab_check": "We found no usable measurement of the resistance of a boundary or fault in such a compound. On elemental metals' clean boundaries this method missed its lab check, as in earlier studies, since real polycrystals resisted up to several times as much.", "results": {"r²SCAN": {"specific_resistance_fOhm_m2": 2.27, "conductance_per_fOhm_m2": 0.2645, "perfect_crystal's_ballistic_conductance_per_fOhm_m2": 0.663, "percent_of_channels_reflected": 60.1, "program's_estimate_of_the_k_sum's_error_in_the_conductance_percent": 0.7}, "PBEsol": {"specific_resistance_fOhm_m2": 2.11, "conductance_per_fOhm_m2": 0.2798, "perfect_crystal's_ballistic_conductance_per_fOhm_m2": 0.681, "percent_of_channels_reflected": 58.9, "program's_estimate_of_the_k_sum's_error_in_the_conductance_percent": 0.7}, "LAK": {"specific_resistance_fOhm_m2": 2.44, "conductance_per_fOhm_m2": 0.2514, "perfect_crystal's_ballistic_conductance_per_fOhm_m2": 0.649, "percent_of_channels_reflected": 61.3, "program's_estimate_of_the_k_sum's_error_in_the_conductance_percent": 0.7}}, "range_across_methods_as_percent_of_their_mean": 14.6, "resistivity_that_one_such_boundary_across_a_line_every_10_nm_would_add_uOhm_cm": {"r²SCAN": 22.7, "PBEsol": 21.1, "LAK": 24.4}, "copper_calculated_likewise": {"boundary": "Σ5 (210)[001] symmetric tilt boundary", "specific_resistance_fOhm_m2": {"r²SCAN": 0.142, "PBEsol": 0.14, "LAK": 0.146}, "this_boundary's_over_that": {"r²SCAN": 16, "PBEsol": 15, "LAK": 17}}, "the_boundary": {"about": "In r²SCAN, for the clean boundary in the periodic bicrystal. A bond joins unlike atoms within 3.07 Å. An atom is disturbed if its neighbours lie, as a root mean square, over a tenth of the shortest bond from their places in either grain.", "lattice_constants_A": [3.235, 3.235, 3.181], "energy_J_m2": 1.968, "excess_volume_A3_per_A2": 0.24, "repeat's_area_A2": 32.7, "the_boundary's_plane_is": "no mirror or glide plane", "disturbed_atoms_per_nm2": 36.7, "net_bonds_missing_per_nm2": 9.2, "shortest_distances_A": {"bicrystal": {"Mo–Mo": 2.64, "Mo–P": 2.36, "P–P": 2.57}, "bulk": {"Mo–Mo": 3.18, "Mo–P": 2.45, "P–P": 3.18}}}, "its_electrons": {"method": "r²SCAN", "percent_reflected_at_0.15_eV_below_the_Fermi_level_at_it_and_0.15_eV_above": [60, 60, 61], "least_and_most_Bader_charge_e": {"between_the_crystals": {"P": [-0.85, -0.7], "Mo": [0.65, 0.84]}, "in_the_lower_crystal": {"Mo": 0.81, "P": -0.81}}}, "structure": {"repeat_in_the_plane_A": [[4.5373, 0.0, 0.0], [-0.0763, 7.2099, 0.0]], "lower_crystal": {"fills_the_heights_below_A": 2.604, "vectors_A": [[4.5373, 0.0, 0.0], [-0.0763, 7.2099, 0.0], [-1.1534, 2.8913, 0.8815]], "atoms_A": [["Mo", 3.271, 3.327, 5.983], ["P", 2.155, 4.065, 8.04]]}, "atoms_between_A": [["P", 4.386, 1.138, 2.753], ["Mo", 2.117, 1.862, 3.341], ["P", 3.231, 4.032, 3.626], ["Mo", 0.963, 4.756, 4.219], ["P", 2.078, 6.919, 4.518], ["Mo", 4.422, 0.437, 5.11], ["P", 0.995, 2.602, 5.396], ["Mo", 3.266, 3.329, 5.971], ["P", 4.4, 5.482, 6.282], ["Mo", 2.131, 6.21, 6.867], ["P", 3.294, 1.192, 7.157], ["Mo", 1.023, 1.94, 7.757], ["P", 2.202, 4.046, 8.041], ["Mo", 4.461, 4.743, 8.629], ["P", 0.966, 6.998, 8.862], ["Mo", 3.315, 0.525, 9.502], ["P", 4.485, 2.619, 9.934], ["Mo", 2.18, 3.361, 10.461], ["P", 3.267, 5.567, 10.498], ["Mo", 1.007, 6.233, 11.105], ["P", 1.905, 1.184, 11.646], ["Mo", 3.419, 6.771, 12.576], ["P", 2.284, 4.626, 12.674], ["Mo", 0.045, 3.946, 13.234], ["P", 3.595, 1.791, 13.564], ["Mo", 1.314, 1.058, 14.127], ["P", 0.093, 6.073, 14.49], ["Mo", 2.345, 5.334, 15.047], ["P", 1.205, 3.171, 15.3], ["Mo", 3.497, 2.465, 15.924], ["P", 2.397, 0.298, 16.208], ["Mo", 0.038, 6.771, 16.813], ["P", 3.457, 4.607, 17.102], ["Mo", 1.192, 3.878, 17.682], ["P", 0.069, 1.721, 17.971], ["Mo", 2.343, 0.993, 18.562], ["P", 1.155, 6.031, 18.859], ["Mo", 3.422, 5.311, 19.447], ["P", 2.3, 3.143, 19.738], ["Mo", 0.033, 2.42, 20.33]], "upper_crystal": {"fills_the_heights_above_A": 20.473, "vectors_A": [[-4.5373, 0.0, 0.0], [0.0763, -7.2099, 0.0], [1.1534, -2.8913, 0.8815]], "atoms_A": [["Mo", 1.19, 3.883, 17.682], ["P", 2.306, 3.145, 19.739]]}}, "run_times": ["r²SCAN relaxation between two leads, in our DFT code (72 atoms): 160 s on 32 vCPUs (Intel Xeon).", "r²SCAN transmission in our DFT code (108 atoms): 2,642 s on 32 vCPUs (Intel Xeon).", "PBEsol transmission in our DFT code (108 atoms): 68 s on one H100.", "LAK transmission in our DFT code (108 atoms): 97 s on one H100."]}